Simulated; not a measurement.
{"material": "amorphous Al₀.₆Ta₀.₄O₁.₃₈N₀.₃₅ on GaN", "family": "amorphous insulators on GaN and silicon carbide", "design": {"channel": "GaN", "host": "Al", "guest": "Ta", "share": 0.4, "nitrogen": 0.2}, "what": "one periodic stack of amorphous Al₀.₆Ta₀.₄O₁.₃₈N₀.₃₅ and GaN(0001), with two interfaces", "formula": "Al27Ga120Ta18H18N137O69", "method": "Quenched from the melt with the learned potential PET-MAD, and partly relaxed in r²SCAN with the channel's inner planes held. The barriers use this stack's line-up, HSE06 edges for the channel, and dielectric-dependent PBE0 edges for the vibrating glass. The channel is two mirrored halves, whose backs are capped with hydrogen and face each other across a gap.", "check_against_measurements": {"summary": "Barriers for holes were compared with 18 photoemission values from three groups, mostly of simple oxides on GaN. A change of insulator within one group's values was 0.63 eV off, against 1.03 eV for predicting no change, but among the metal oxides alone it was hardly better than predicting no change. Barriers for electrons failed the same check (1.6 eV off, no better than no change), and oxynitrides, the interface's own dipole and the other properties are unchecked.", "properties": {"barrier for holes": {"bar": "missed, with an error in a change of 0.63 eV, where 0.5 was allowed and predicting no change gives 1.03", "least_change_taken_as_resolved": "0.65 eV"}}, "failed": {"barrier for electrons": "an error in a change of 1.63 eV, against a bar of 0.50 and 1.60 for predicting no change"}}, "known_limit": "Against 12 measured cases on GaN and SiC, ten of this method's conduction edges were within about 0.8 eV, as often high as low. MgO's was about 3 eV too low, and that of an oxide of Al and Ti 1.5 eV too high. So a change in the barrier for electrons between insulators was no better than predicting none.", "caveats": ["By our own rule, a cell is partly crystallised if its cations' strongest Bragg peak is over half a perfect crystal's. Glassy ones have 0.15 to 0.4 of it, and some lie between.", "The hybrid's gaps of these glasses can miss those of real films by about 2 eV either way. Silica's is 9.9 eV against a measured 8.9 (Afanas'ev and Stesmans, 2000), and MgO's barriers on GaN are 2.3 eV for holes and 0.1 for electrons, against a measured 1.2 and 2.8 (Supardan and colleagues, 2019)."], "against_photoemission": "This very pair wasn't compared. In the check's Al₂O₃ on GaN, the insulator's conduction edge over the channel's valence edge is 0.13 eV above the median of 3 series of measurements (whose values span 0.8 eV), and the barrier for holes is within 0.1 eV of the median of 2 series of measurements (whose values span 0.8 eV). In the check's Al₀.₆₄Ti₀.₃₆O₁.₆₈ on GaN, the insulator's conduction edge over the channel's valence edge is 1.55 eV above one group's measured value, and the barrier for holes is 0.66 eV above one group's measured value. Nitrogen moves the valence edge, and this design may miss by another amount.", "quench_ps": 13.8, "partly_crystallised": false, "strongest_bragg_peak_of_the_cations": 0.202, "barriers_ev": {"electrons": 1.593, "holes": 0.085}, "r2scan_gap_at_one_k_point_ev": 1.61, "largest_force_left_ev_angstrom": 0.048, "structure_from_learned_potential": {"lattice_angstrom": [[9.567, 5.524, 0.0], [-9.567, 5.524, 0.0], [0.0, 0.0, 47.884]], "sites_fractional": [["Ga", 0.0068, 0.5074, 0.5844], ["Ga", 0.1657, 0.8371, 0.5868], ["Ga", 0.0008, 0.0, 0.5874], ["Ga", 0.1663, 0.3369, 0.5879], ["Ga", 0.336, 0.6734, 0.585], ["Ga", 0.334, 0.1714, 0.5878], ["Ga", 0.5006, 0.5074, 0.5836], ["Ga", 0.6711, 0.8414, 0.586], ["Ga", 0.5014, 0.0007, 0.582], ["Ga", 0.6691, 0.3362, 0.5846], ["Ga", 0.8271, 0.661, 0.5871], ["Ga", 0.8377, 0.1692, 0.5828], ["N", 0.1717, 0.6761, 0.5714], ["N", 0.3323, 0.0041, 0.5729], ["N", 0.167, 0.1686, 0.5744], ["N", 0.3311, 0.5028, 0.5719], ["N", 0.5035, 0.8357, 0.5712], ["N", 0.5005, 0.3373, 0.573], ["N", 0.6697, 0.6723, 0.5719], ["N", 0.8385, 0.0015, 0.5713], ["N", 0.6697, 0.1705, 0.5715], ["N", 0.8354, 0.5015, 0.5727], ["N", 0.9955, 0.8303, 0.5742], ["N", 0.0041, 0.3394, 0.5722], ["Ga", 0.168, 0.6686, 0.5313], ["Ga", 0.332, 0.0003, 0.5318], ["Ga", 0.1666, 0.167, 0.5327], ["Ga", 0.3323, 0.5001, 0.5316], ["Ga", 0.5006, 0.8326, 0.5309], ["Ga", 0.4993, 0.3333, 0.5318], ["Ga", 0.6676, 0.668, 0.5315], ["Ga", 0.834, 0.9991, 0.5313], ["Ga", 0.6675, 0.1675, 0.5308], ["Ga", 0.8339, 0.5008, 0.5316], ["Ga", 0.9991, 0.8328, 0.5325], ["Ga", 0.0017, 0.3347, 0.5315], ["N", 0.0, 0.5, 0.5183], ["N", 0.1667, 0.8333, 0.5183], ["N", 0.0, 0.0, 0.5183], ["N", 0.1667, 0.3333, 0.5183], ["N", 0.3333, 0.6667, 0.5183], ["N", 0.3333, 0.1667, 0.5183], ["N", 0.5, 0.5, 0.5183], ["N", 0.6667, 0.8333, 0.5183], ["N", 0.5, 0.0, 0.5183], ["N", 0.6667, 0.3333, 0.5183], ["N", 0.8333, 0.6667, 0.5183], ["N", 0.8333, 0.1667, 0.5183], ["Ga", 0.0, 0.5, 0.4775], ["Ga", 0.1667, 0.8333, 0.4775], ["Ga", 0.0, 0.0, 0.4775], ["Ga", 0.1667, 0.3333, 0.4775], ["Ga", 0.3333, 0.6667, 0.4775], ["Ga", 0.3333, 0.1667, 0.4775], ["Ga", 0.5, 0.5, 0.4775], ["Ga", 0.6667, 0.8333, 0.4775], ["Ga", 0.5, 0.0, 0.4775], ["Ga", 0.6667, 0.3333, 0.4775], ["Ga", 0.8333, 0.6667, 0.4775], ["Ga", 0.8333, 0.1667, 0.4775], ["N", 0.1667, 0.6667, 0.4641], ["N", 0.3333, 1.0, 0.4641], ["N", 0.1667, 0.1667, 0.4641], ["N", 0.3333, 0.5, 0.4641], ["N", 0.5, 0.8333, 0.4641], ["N", 0.5, 0.3333, 0.4641], ["N", 0.6667, 0.6667, 0.4641], ["N", 0.8333, 1.0, 0.4641], ["N", 0.6667, 0.1667, 0.4641], ["N", 0.8333, 0.5, 0.4641], ["N", 0.0, 0.8333, 0.4641], ["N", 1.0, 0.3333, 0.4641], ["Ga", 0.1667, 0.6667, 0.4232], ["Ga", 0.3333, 1.0, 0.4232], ["Ga", 0.1667, 0.1667, 0.4232], ["Ga", 0.3333, 0.5, 0.4232], ["Ga", 0.5, 0.8333, 0.4232], ["Ga", 0.5, 0.3333, 0.4232], ["Ga", 0.6667, 0.6667, 0.4232], ["Ga", 0.8333, 1.0, 0.4232], ["Ga", 0.6667, 0.1667, 0.4232], ["Ga", 0.8333, 0.5, 0.4232], ["Ga", 0.0, 0.8333, 0.4232], ["Ga", 1.0, 0.3333, 0.4232], ["N", 0.0, 0.5, 0.4099], ["N", 0.1667, 0.8333, 0.4099], ["N", 0.0, 0.0, 0.4099], ["N", 0.1667, 0.3333, 0.4099], ["N", 0.3333, 0.6667, 0.4099], ["N", 0.3333, 0.1667, 0.4099], ["N", 0.5, 0.5, 0.4099], ["N", 0.6667, 0.8333, 0.4099], ["N", 0.5, 0.0, 0.4099], ["N", 0.6667, 0.3333, 0.4099], ["N", 0.8333, 0.6667, 0.4099], ["N", 0.8333, 0.1667, 0.4099], ["Ga", 0.0, 0.5, 0.369], ["Ga", 0.1667, 0.8333, 0.369], ["Ga", 0.0, 0.0, 0.369], ["Ga", 0.1667, 0.3333, 0.369], ["Ga", 0.3333, 0.6667, 0.369], ["Ga", 0.3333, 0.1667, 0.369], ["Ga", 0.5, 0.5, 0.369], ["Ga", 0.6667, 0.8333, 0.369], ["Ga", 0.5, 0.0, 0.369], ["Ga", 0.6667, 0.3333, 0.369], ["Ga", 0.8333, 0.6667, 0.369], ["Ga", 0.8333, 0.1667, 0.369], ["N", 0.1667, 0.6667, 0.3556], ["N", 0.3333, 1.0, 0.3556], ["N", 0.1667, 0.1667, 0.3556], ["N", 0.3333, 0.5, 0.3556], ["N", 0.5, 0.8333, 0.3556], ["N", 0.5, 0.3333, 0.3556], ["N", 0.6667, 0.6667, 0.3556], ["N", 0.8333, 1.0, 0.3556], ["N", 0.6667, 0.1667, 0.3556], ["N", 0.8333, 0.5, 0.3556], ["N", 0.0, 0.8333, 0.3556], ["N", 1.0, 0.3333, 0.3556], ["H", 0.3333, 1.0, 0.3343], ["H", 0.1667, 0.1667, 0.3343], ["H", 0.3333, 0.5, 0.3343], ["H", 0.5, 0.8333, 0.3343], ["H", 0.6667, 0.6667, 0.3343], ["H", 0.6667, 0.1667, 0.3343], ["H", 0.8333, 0.5, 0.3343], ["H", 0.0, 0.8333, 0.3343], ["H", 1.0, 0.3333, 0.3343], ["Ga", 0.9993, 0.5011, 0.0027], ["Ga", 0.1626, 0.8308, 0.0018], ["Ga", 0.9937, 0.9948, 0.9994], ["Ga", 0.1638, 0.3323, 0.006], ["Ga", 0.3364, 0.6731, 0.9983], ["Ga", 0.3373, 0.1658, 0.9973], ["Ga", 0.5008, 0.4991, 0.999], ["Ga", 0.6664, 0.8323, 0.0006], ["Ga", 0.4973, 0.001, 0.9979], ["Ga", 0.6642, 0.3338, 0.0013], ["Ga", 0.8306, 0.6666, 0.0003], ["Ga", 0.8327, 0.1658, 0.9999], ["N", 0.1691, 0.6667, 0.0136], ["N", 0.3314, 0.9998, 0.0128], ["N", 0.1665, 0.1642, 0.011], ["N", 0.3327, 0.5017, 0.0119], ["N", 0.5018, 0.8375, 0.0131], ["N", 0.4956, 0.3319, 0.0135], ["N", 0.6627, 0.6644, 0.0138], ["N", 0.8319, 0.9975, 0.0143], ["N", 0.6646, 0.166, 0.0126], ["N", 0.8313, 0.5004, 0.0148], ["N", 0.9966, 0.8323, 0.0144], ["N", 0.9992, 0.3337, 0.0146], ["Ga", 0.1678, 0.6671, 0.0544], ["Ga", 0.334, 0.0005, 0.0537], ["Ga", 0.1669, 0.1642, 0.054], ["Ga", 0.3354, 0.5024, 0.0542], ["Ga", 0.5008, 0.8348, 0.0538], ["Ga", 0.4993, 0.3331, 0.054], ["Ga", 0.6666, 0.6666, 0.0542], ["Ga", 0.8331, 0.9992, 0.0543], ["Ga", 0.666, 0.166, 0.0537], ["Ga", 0.8325, 0.5004, 0.0548], ["Ga", 0.999, 0.8329, 0.0545], ["Ga", 0.9983, 0.3329, 0.0554], ["N", 0.0, 0.5, 0.0676], ["N", 0.1667, 0.8333, 0.0676], ["N", 0.0, 0.0, 0.0676], ["N", 0.1667, 0.3333, 0.0676], ["N", 0.3333, 0.6667, 0.0676], ["N", 0.3333, 0.1667, 0.0676], ["N", 0.5, 0.5, 0.0676], ["N", 0.6667, 0.8333, 0.0676], ["N", 0.5, 0.0, 0.0676], ["N", 0.6667, 0.3333, 0.0676], ["N", 0.8333, 0.6667, 0.0676], ["N", 0.8333, 0.1667, 0.0676], ["Ga", 0.0, 0.5, 0.1085], ["Ga", 0.1667, 0.8333, 0.1085], ["Ga", 0.0, 0.0, 0.1085], ["Ga", 0.1667, 0.3333, 0.1085], ["Ga", 0.3333, 0.6667, 0.1085], ["Ga", 0.3333, 0.1667, 0.1085], ["Ga", 0.5, 0.5, 0.1085], ["Ga", 0.6667, 0.8333, 0.1085], ["Ga", 0.5, 0.0, 0.1085], ["Ga", 0.6667, 0.3333, 0.1085], ["Ga", 0.8333, 0.6667, 0.1085], ["Ga", 0.8333, 0.1667, 0.1085], ["N", 0.1667, 0.6667, 0.1218], ["N", 0.3333, 1.0, 0.1218], ["N", 0.1667, 0.1667, 0.1218], ["N", 0.3333, 0.5, 0.1218], ["N", 0.5, 0.8333, 0.1218], ["N", 0.5, 0.3333, 0.1218], ["N", 0.6667, 0.6667, 0.1218], ["N", 0.8333, 1.0, 0.1218], ["N", 0.6667, 0.1667, 0.1218], ["N", 0.8333, 0.5, 0.1218], ["N", 0.0, 0.8333, 0.1218], ["N", 1.0, 0.3333, 0.1218], ["Ga", 0.1667, 0.6667, 0.1627], ["Ga", 0.3333, 1.0, 0.1627], ["Ga", 0.1667, 0.1667, 0.1627], ["Ga", 0.3333, 0.5, 0.1627], ["Ga", 0.5, 0.8333, 0.1627], ["Ga", 0.5, 0.3333, 0.1627], ["Ga", 0.6667, 0.6667, 0.1627], ["Ga", 0.8333, 1.0, 0.1627], ["Ga", 0.6667, 0.1667, 0.1627], ["Ga", 0.8333, 0.5, 0.1627], ["Ga", 0.0, 0.8333, 0.1627], ["Ga", 1.0, 0.3333, 0.1627], ["N", 0.0, 0.5, 0.1761], ["N", 0.1667, 0.8333, 0.1761], ["N", 0.0, 0.0, 0.1761], ["N", 0.1667, 0.3333, 0.1761], ["N", 0.3333, 0.6667, 0.1761], ["N", 0.3333, 0.1667, 0.1761], ["N", 0.5, 0.5, 0.1761], ["N", 0.6667, 0.8333, 0.1761], ["N", 0.5, 0.0, 0.1761], ["N", 0.6667, 0.3333, 0.1761], ["N", 0.8333, 0.6667, 0.1761], ["N", 0.8333, 0.1667, 0.1761], ["Ga", 0.0, 0.5, 0.217], ["Ga", 0.1667, 0.8333, 0.217], ["Ga", 0.0, 0.0, 0.217], ["Ga", 0.1667, 0.3333, 0.217], ["Ga", 0.3333, 0.6667, 0.217], ["Ga", 0.3333, 0.1667, 0.217], ["Ga", 0.5, 0.5, 0.217], ["Ga", 0.6667, 0.8333, 0.217], ["Ga", 0.5, 0.0, 0.217], ["Ga", 0.6667, 0.3333, 0.217], ["Ga", 0.8333, 0.6667, 0.217], ["Ga", 0.8333, 0.1667, 0.217], ["N", 0.1667, 0.6667, 0.2303], ["N", 0.3333, 1.0, 0.2303], ["N", 0.1667, 0.1667, 0.2303], ["N", 0.3333, 0.5, 0.2303], ["N", 0.5, 0.8333, 0.2303], ["N", 0.5, 0.3333, 0.2303], ["N", 0.6667, 0.6667, 0.2303], ["N", 0.8333, 1.0, 0.2303], ["N", 0.6667, 0.1667, 0.2303], ["N", 0.8333, 0.5, 0.2303], ["N", 0.0, 0.8333, 0.2303], ["N", 1.0, 0.3333, 0.2303], ["H", 0.3333, 1.0, 0.2516], ["H", 0.1667, 0.1667, 0.2516], ["H", 0.3333, 0.5, 0.2516], ["H", 0.5, 0.8333, 0.2516], ["H", 0.6667, 0.6667, 0.2516], ["H", 0.6667, 0.1667, 0.2516], ["H", 0.8333, 0.5, 0.2516], ["H", 0.0, 0.8333, 0.2516], ["H", 1.0, 0.3333, 0.2516], ["Al", 0.3341, 0.2729, 0.7248], ["O", 0.6726, 0.886, 0.7139], ["Al", 0.3794, 0.0461, 0.933], ["O", 0.3496, 0.0402, 0.8565], ["Al", 0.37, 0.9815, 0.6867], ["O", 0.4745, 0.9941, 0.9591], ["O", 0.8295, 0.8102, 0.9183], ["O", 0.6546, 0.319, 0.6239], ["N", 0.1491, 0.6743, 0.8642], ["O", 0.5029, 0.3795, 0.6629], ["O", 0.6614, 0.5513, 0.8219], ["Al", 0.3583, 0.353, 0.8722], ["O", 0.039, 0.7381, 0.6716], ["Al", 0.7627, 0.7988, 0.6987], ["N", 0.5838, 0.97, 0.7653], ["O", 0.7644, 0.6148, 0.6254], ["O", 0.7669, 0.1061, 0.8161], ["Ta", 0.6562, 0.3301, 0.889], ["Ta", 0.4847, 0.8436, 0.9339], ["O", 0.6654, 0.3589, 0.963], ["O", 0.1326, 0.8236, 0.9641], ["Ta", 0.3072, 0.0736, 0.8182], ["O", 0.0316, 0.7977, 0.7693], ["N", 0.183, 0.9848, 0.9178], ["Ta", 0.8346, 0.4967, 0.9457], ["N", 0.8994, 0.0986, 0.7614], ["Al", 0.0588, 0.9042, 0.656], ["O", 0.7091, 0.3376, 0.814], ["O", 0.7873, 0.1912, 0.7145], ["O", 0.4691, 0.4548, 0.7191], ["N", 0.6752, 0.8544, 0.6258], ["O", 0.5285, 0.3643, 0.8637], ["O", 0.4685, 0.8165, 0.8575], ["N", 0.3336, 0.311, 0.9117], ["O", 0.6982, 0.2299, 0.8642], ["O", 0.3607, 0.8449, 0.6648], ["N", 0.1011, 0.5269, 0.675], ["O", 0.9971, 0.9864, 0.6271], ["O", 0.7707, 0.5622, 0.7721], ["Al", 0.8012, 0.2603, 0.8337], ["O", 0.6728, 0.0033, 0.6648], ["N", 0.2663, 0.8577, 0.8175], ["O", 0.3617, 0.1667, 0.6262], ["O", 0.3979, 0.0707, 0.7831], ["Ta", 0.0187, 0.8339, 0.9372], ["O", 0.1247, 0.9931, 0.8106], ["N", 0.3289, 0.5024, 0.8636], ["O", 0.0356, 0.4394, 0.8903], ["O", 0.5093, 0.4973, 0.9604], ["Ta", 0.6628, 0.6649, 0.9352], ["O", 0.9195, 0.3688, 0.7742], ["O", 0.5008, 0.5504, 0.6215], ["O", 0.6701, 0.9797, 0.9214], ["Al", 0.3408, 0.523, 0.6351], ["O", 0.2242, 0.0096, 0.6736], ["O", 0.6691, 0.8181, 0.9612], ["N", 0.094, 0.3476, 0.7206], ["O", 0.9738, 0.9617, 0.9607], ["Al", 0.7745, 0.4042, 0.7794], ["O", 0.5155, 0.0089, 0.6208], ["O", 0.8659, 0.152, 0.6197], ["Ta", 0.1359, 0.3566, 0.6833], ["O", 0.9033, 0.9096, 0.6733], ["Ta", 0.0676, 0.7748, 0.8063], ["Al", 0.4123, 0.5215, 0.7467], ["Al", 0.7783, 0.6378, 0.8504], ["Al", 0.5154, 0.1547, 0.6348], ["O", 0.9309, 0.7478, 0.8327], ["O", 0.7893, 0.4564, 0.6736], ["O", 0.9946, 0.1221, 0.9128], ["Al", 0.5677, 0.3703, 0.8265], ["Ta", 0.3099, 0.8462, 0.8554], ["N", 0.8225, 0.6605, 0.9605], ["Ta", 0.5027, 0.099, 0.7511], ["Ta", 0.4957, 0.6759, 0.8738], ["O", 0.5116, 0.2072, 0.9143], ["O", 0.0449, 0.5546, 0.6213], ["O", 0.3371, 0.5038, 0.6719], ["O", 0.4903, 0.5357, 0.7798], ["O", 0.3821, 0.8976, 0.9114], ["O", 0.1501, 0.8341, 0.6263], ["N", 0.8621, 0.1485, 0.9631], ["Al", 0.061, 0.4481, 0.801], ["Al", 0.677, 0.4555, 0.648], ["O", 0.3673, 0.7117, 0.9612], ["N", 0.4804, 0.9733, 0.7157], ["Ta", 0.854, 0.0299, 0.647], ["Al", 0.4748, 0.3409, 0.9382], ["Al", 0.5148, 0.8717, 0.6417], ["O", 0.9902, 0.3771, 0.8347], ["O", 0.6574, 0.2742, 0.7563], ["Al", 0.4933, 0.5074, 0.6843], ["O", 0.4078, 0.6675, 0.7381], ["N", 0.3447, 0.6899, 0.6255], ["Al", 0.1415, 0.4855, 0.8617], ["O", 0.2913, 0.3323, 0.7555], ["O", 0.3877, 0.15, 0.7279], ["Ta", 0.9246, 0.2543, 0.7423], ["O", 0.8056, 0.3806, 0.914], ["O", 0.2545, 0.2532, 0.6901], ["N", 0.5156, 0.6942, 0.9138], ["N", 0.3889, 0.2801, 0.8136], ["Al", 0.3267, 0.3774, 0.7921], ["O", 0.3722, 0.178, 0.959], ["O", 0.6378, 0.4906, 0.9179], ["O", 0.9787, 0.192, 0.6696], ["Ta", 0.7424, 0.9891, 0.7853], ["Al", 0.8996, 0.6821, 0.7472], ["Ta", 0.8432, 0.0183, 0.9384], ["Al", 0.6669, 0.6295, 0.7896], ["Al", 0.6607, 0.0318, 0.7005], ["O", 0.1981, 0.3652, 0.6255], ["Al", 0.9867, 0.5662, 0.8868], ["O", 0.2059, 0.4318, 0.7983], ["O", 0.4846, 0.1428, 0.6703], ["O", 0.9488, 0.5722, 0.7284], ["Ta", 0.1803, 0.6875, 0.6449], ["Ta", 0.1703, 0.1433, 0.9027], ["O", 0.8148, 0.5233, 0.8705], ["Al", 0.6591, 0.6893, 0.6378], ["O", 0.7223, 0.8086, 0.7903], ["O", 0.0395, 0.5944, 0.8011], ["O", 0.9737, 0.49, 0.9649], ["O", 0.9745, 0.6574, 0.9172], ["Al", 0.3481, 0.1988, 0.6648], ["O", 0.2048, 0.1865, 0.8647], ["O", 0.6653, 0.6899, 0.8653], ["N", 0.6454, 0.6634, 0.6745], ["Al", 0.5171, 0.8418, 0.7352], ["O", 0.8272, 0.7444, 0.7249], ["Ta", 0.9608, 0.5646, 0.6898]]}, "structure_after_r2scan": {"lattice_angstrom": [[9.567, 5.524, 0.0], [-9.567, 5.524, 0.0], [0.0, 0.0, 47.884]], "sites_fractional": [["Ga", 0.0076, 0.5059, 0.5852], ["Ga", 0.1643, 0.8343, 0.5874], ["Ga", 0.0005, 0.9986, 0.5872], ["Ga", 0.167, 0.3352, 0.5879], ["Ga", 0.3357, 0.6718, 0.586], ["Ga", 0.3348, 0.1687, 0.5876], ["Ga", 0.4999, 0.5055, 0.5839], ["Ga", 0.671, 0.8387, 0.5863], ["Ga", 0.5015, 0.9983, 0.5826], ["Ga", 0.6696, 0.335, 0.5851], ["Ga", 0.827, 0.6592, 0.5871], ["Ga", 0.8374, 0.1674, 0.5837], ["N", 0.1719, 0.6748, 0.5718], ["N", 0.3321, 0.0009, 0.573], ["N", 0.1677, 0.167, 0.5743], ["N", 0.3312, 0.5021, 0.572], ["N", 0.5033, 0.8336, 0.5715], ["N", 0.501, 0.3361, 0.5731], ["N", 0.6693, 0.67, 0.5719], ["N", 0.8381, 0.0003, 0.5715], ["N", 0.6696, 0.1689, 0.5718], ["N", 0.8364, 0.5, 0.5729], ["N", 0.9956, 0.829, 0.574], ["N", 0.0037, 0.3373, 0.5726], ["Ga", 0.1681, 0.6686, 0.5317], ["Ga", 0.332, 0.9997, 0.532], ["Ga", 0.1667, 0.167, 0.5328], ["Ga", 0.3323, 0.5002, 0.5318], ["Ga", 0.5004, 0.8323, 0.5313], ["Ga", 0.4995, 0.3334, 0.532], ["Ga", 0.6676, 0.6678, 0.5317], ["Ga", 0.8339, 0.9991, 0.5315], ["Ga", 0.6676, 0.1674, 0.5312], ["Ga", 0.8341, 0.5006, 0.5319], ["Ga", 0.9991, 0.8325, 0.5326], ["Ga", 0.0015, 0.3345, 0.5319], ["N", 0.0, 0.5, 0.5183], ["N", 0.1667, 0.8333, 0.5183], ["N", 0.0, 0.0, 0.5183], ["N", 0.1667, 0.3333, 0.5183], ["N", 0.3333, 0.6667, 0.5183], ["N", 0.3333, 0.1667, 0.5183], ["N", 0.5, 0.5, 0.5183], ["N", 0.6667, 0.8333, 0.5183], ["N", 0.5, 0.0, 0.5183], ["N", 0.6667, 0.3333, 0.5183], ["N", 0.8333, 0.6667, 0.5183], ["N", 0.8333, 0.1667, 0.5183], ["Ga", 0.0, 0.5, 0.4775], ["Ga", 0.1667, 0.8333, 0.4775], ["Ga", 0.0, 0.0, 0.4775], ["Ga", 0.1667, 0.3333, 0.4775], ["Ga", 0.3333, 0.6667, 0.4775], ["Ga", 0.3333, 0.1667, 0.4775], ["Ga", 0.5, 0.5, 0.4775], ["Ga", 0.6667, 0.8333, 0.4775], ["Ga", 0.5, 0.0, 0.4775], ["Ga", 0.6667, 0.3333, 0.4775], ["Ga", 0.8333, 0.6667, 0.4775], ["Ga", 0.8333, 0.1667, 0.4775], ["N", 0.1667, 0.6667, 0.4641], ["N", 0.3333, 1.0, 0.4641], ["N", 0.1667, 0.1667, 0.4641], ["N", 0.3333, 0.5, 0.4641], ["N", 0.5, 0.8333, 0.4641], ["N", 0.5, 0.3333, 0.4641], ["N", 0.6667, 0.6667, 0.4641], ["N", 0.8333, 1.0, 0.4641], ["N", 0.6667, 0.1667, 0.4641], ["N", 0.8333, 0.5, 0.4641], ["N", 0.0, 0.8333, 0.4641], ["N", 1.0, 0.3333, 0.4641], ["Ga", 0.1667, 0.6667, 0.4232], ["Ga", 0.3333, 1.0, 0.4232], ["Ga", 0.1667, 0.1667, 0.4232], ["Ga", 0.3333, 0.5, 0.4232], ["Ga", 0.5, 0.8333, 0.4232], ["Ga", 0.5, 0.3333, 0.4232], ["Ga", 0.6667, 0.6667, 0.4232], ["Ga", 0.8333, 1.0, 0.4232], ["Ga", 0.6667, 0.1667, 0.4232], ["Ga", 0.8333, 0.5, 0.4232], ["Ga", 0.0, 0.8333, 0.4232], ["Ga", 1.0, 0.3333, 0.4232], ["N", 0.0, 0.5, 0.4099], ["N", 0.1667, 0.8333, 0.4099], ["N", 0.0, 0.0, 0.4099], ["N", 0.1667, 0.3333, 0.4099], ["N", 0.3333, 0.6667, 0.4099], ["N", 0.3333, 0.1667, 0.4099], ["N", 0.5, 0.5, 0.4099], ["N", 0.6667, 0.8333, 0.4099], ["N", 0.5, 0.0, 0.4099], ["N", 0.6667, 0.3333, 0.4099], ["N", 0.8333, 0.6667, 0.4099], ["N", 0.8333, 0.1667, 0.4099], ["Ga", 0.0, 0.5, 0.369], ["Ga", 0.1667, 0.8333, 0.369], ["Ga", 0.0, 0.0, 0.369], ["Ga", 0.1667, 0.3333, 0.369], ["Ga", 0.3333, 0.6667, 0.369], ["Ga", 0.3333, 0.1667, 0.369], ["Ga", 0.5, 0.5, 0.369], ["Ga", 0.6667, 0.8333, 0.369], ["Ga", 0.5, 0.0, 0.369], ["Ga", 0.6667, 0.3333, 0.369], ["Ga", 0.8333, 0.6667, 0.369], ["Ga", 0.8333, 0.1667, 0.369], ["N", 0.1667, 0.6667, 0.3556], ["N", 0.3333, 1.0, 0.3556], ["N", 0.1667, 0.1667, 0.3556], ["N", 0.3333, 0.5, 0.3556], ["N", 0.5, 0.8333, 0.3556], ["N", 0.5, 0.3333, 0.3556], ["N", 0.6667, 0.6667, 0.3556], ["N", 0.8333, 1.0, 0.3556], ["N", 0.6667, 0.1667, 0.3556], ["N", 0.8333, 0.5, 0.3556], ["N", 0.0, 0.8333, 0.3556], ["N", 1.0, 0.3333, 0.3556], ["H", 0.3333, 1.0, 0.3343], ["H", 0.1667, 0.1667, 0.3343], ["H", 0.3333, 0.5, 0.3343], ["H", 0.5, 0.8333, 0.3343], ["H", 0.6667, 0.6667, 0.3343], ["H", 0.6667, 0.1667, 0.3343], ["H", 0.8333, 0.5, 0.3343], ["H", 0.0, 0.8333, 0.3343], ["H", 1.0, 0.3333, 0.3343], ["Ga", 0.9991, 0.4999, 0.0029], ["Ga", 0.162, 0.8299, 0.0016], ["Ga", 0.9932, 0.9931, 0.9994], ["Ga", 0.1633, 0.3312, 0.0054], ["Ga", 0.3364, 0.672, 0.9981], ["Ga", 0.3372, 0.1648, 0.9975], ["Ga", 0.5007, 0.4982, 0.999], ["Ga", 0.6664, 0.8311, 0.0003], ["Ga", 0.4967, 0.9994, 0.9977], ["Ga", 0.6637, 0.3328, 0.0011], ["Ga", 0.8304, 0.6652, 0.0], ["Ga", 0.8327, 0.1642, 0.9997], ["N", 0.1693, 0.666, 0.0135], ["N", 0.3312, 0.9985, 0.0128], ["N", 0.1662, 0.1632, 0.0111], ["N", 0.3327, 0.5007, 0.0118], ["N", 0.502, 0.8366, 0.0129], ["N", 0.4957, 0.3313, 0.0136], ["N", 0.6628, 0.6636, 0.0137], ["N", 0.8317, 0.9959, 0.0143], ["N", 0.6642, 0.1648, 0.0124], ["N", 0.831, 0.4991, 0.0148], ["N", 0.9963, 0.8311, 0.0145], ["N", 0.9988, 0.3324, 0.0147], ["Ga", 0.1679, 0.6671, 0.0542], ["Ga", 0.3339, 0.0003, 0.0536], ["Ga", 0.1668, 0.1642, 0.0539], ["Ga", 0.3352, 0.5022, 0.054], ["Ga", 0.5009, 0.8348, 0.0536], ["Ga", 0.4993, 0.3332, 0.054], ["Ga", 0.6667, 0.6666, 0.0541], ["Ga", 0.8329, 0.9989, 0.0543], ["Ga", 0.6658, 0.1658, 0.0535], ["Ga", 0.8323, 0.5003, 0.0547], ["Ga", 0.9989, 0.8326, 0.0544], ["Ga", 0.9984, 0.3328, 0.0552], ["N", 0.0, 0.5, 0.0676], ["N", 0.1667, 0.8333, 0.0676], ["N", 0.0, 0.0, 0.0676], ["N", 0.1667, 0.3333, 0.0676], ["N", 0.3333, 0.6667, 0.0676], ["N", 0.3333, 0.1667, 0.0676], ["N", 0.5, 0.5, 0.0676], ["N", 0.6667, 0.8333, 0.0676], ["N", 0.5, 0.0, 0.0676], ["N", 0.6667, 0.3333, 0.0676], ["N", 0.8333, 0.6667, 0.0676], ["N", 0.8333, 0.1667, 0.0676], ["Ga", 0.0, 0.5, 0.1085], ["Ga", 0.1667, 0.8333, 0.1085], ["Ga", 0.0, 0.0, 0.1085], ["Ga", 0.1667, 0.3333, 0.1085], ["Ga", 0.3333, 0.6667, 0.1085], ["Ga", 0.3333, 0.1667, 0.1085], ["Ga", 0.5, 0.5, 0.1085], ["Ga", 0.6667, 0.8333, 0.1085], ["Ga", 0.5, 0.0, 0.1085], ["Ga", 0.6667, 0.3333, 0.1085], ["Ga", 0.8333, 0.6667, 0.1085], ["Ga", 0.8333, 0.1667, 0.1085], ["N", 0.1667, 0.6667, 0.1218], ["N", 0.3333, 1.0, 0.1218], ["N", 0.1667, 0.1667, 0.1218], ["N", 0.3333, 0.5, 0.1218], ["N", 0.5, 0.8333, 0.1218], ["N", 0.5, 0.3333, 0.1218], ["N", 0.6667, 0.6667, 0.1218], ["N", 0.8333, 1.0, 0.1218], ["N", 0.6667, 0.1667, 0.1218], ["N", 0.8333, 0.5, 0.1218], ["N", 0.0, 0.8333, 0.1218], ["N", 1.0, 0.3333, 0.1218], ["Ga", 0.1667, 0.6667, 0.1627], ["Ga", 0.3333, 1.0, 0.1627], ["Ga", 0.1667, 0.1667, 0.1627], ["Ga", 0.3333, 0.5, 0.1627], ["Ga", 0.5, 0.8333, 0.1627], ["Ga", 0.5, 0.3333, 0.1627], ["Ga", 0.6667, 0.6667, 0.1627], ["Ga", 0.8333, 1.0, 0.1627], ["Ga", 0.6667, 0.1667, 0.1627], ["Ga", 0.8333, 0.5, 0.1627], ["Ga", 0.0, 0.8333, 0.1627], ["Ga", 1.0, 0.3333, 0.1627], ["N", 0.0, 0.5, 0.1761], ["N", 0.1667, 0.8333, 0.1761], ["N", 0.0, 0.0, 0.1761], ["N", 0.1667, 0.3333, 0.1761], ["N", 0.3333, 0.6667, 0.1761], ["N", 0.3333, 0.1667, 0.1761], ["N", 0.5, 0.5, 0.1761], ["N", 0.6667, 0.8333, 0.1761], ["N", 0.5, 0.0, 0.1761], ["N", 0.6667, 0.3333, 0.1761], ["N", 0.8333, 0.6667, 0.1761], ["N", 0.8333, 0.1667, 0.1761], ["Ga", 0.0, 0.5, 0.217], ["Ga", 0.1667, 0.8333, 0.217], ["Ga", 0.0, 0.0, 0.217], ["Ga", 0.1667, 0.3333, 0.217], ["Ga", 0.3333, 0.6667, 0.217], ["Ga", 0.3333, 0.1667, 0.217], ["Ga", 0.5, 0.5, 0.217], ["Ga", 0.6667, 0.8333, 0.217], ["Ga", 0.5, 0.0, 0.217], ["Ga", 0.6667, 0.3333, 0.217], ["Ga", 0.8333, 0.6667, 0.217], ["Ga", 0.8333, 0.1667, 0.217], ["N", 0.1667, 0.6667, 0.2303], ["N", 0.3333, 1.0, 0.2303], ["N", 0.1667, 0.1667, 0.2303], ["N", 0.3333, 0.5, 0.2303], ["N", 0.5, 0.8333, 0.2303], ["N", 0.5, 0.3333, 0.2303], ["N", 0.6667, 0.6667, 0.2303], ["N", 0.8333, 1.0, 0.2303], ["N", 0.6667, 0.1667, 0.2303], ["N", 0.8333, 0.5, 0.2303], ["N", 0.0, 0.8333, 0.2303], ["N", 1.0, 0.3333, 0.2303], ["H", 0.3333, 1.0, 0.2516], ["H", 0.1667, 0.1667, 0.2516], ["H", 0.3333, 0.5, 0.2516], ["H", 0.5, 0.8333, 0.2516], ["H", 0.6667, 0.6667, 0.2516], ["H", 0.6667, 0.1667, 0.2516], ["H", 0.8333, 0.5, 0.2516], ["H", 0.0, 0.8333, 0.2516], ["H", 1.0, 0.3333, 0.2516], ["Al", 0.3368, 0.2458, 0.7232], ["O", 0.6844, 0.8667, 0.7149], ["Al", 0.3777, 0.0416, 0.9329], ["O", 0.3433, 0.0291, 0.857], ["Al", 0.3736, 0.9845, 0.6898], ["O", 0.4716, 0.9883, 0.959], ["O", 0.8312, 0.8078, 0.9186], ["O", 0.6559, 0.3165, 0.6242], ["N", 0.1524, 0.6668, 0.8653], ["O", 0.4981, 0.3687, 0.6616], ["O", 0.6602, 0.536, 0.8221], ["Al", 0.3609, 0.3478, 0.8728], ["O", 0.0428, 0.7326, 0.6725], ["Al", 0.7718, 0.7789, 0.6977], ["N", 0.5832, 0.9486, 0.7655], ["O", 0.7641, 0.6105, 0.625], ["O", 0.7657, 0.09, 0.8163], ["Ta", 0.658, 0.3212, 0.889], ["Ta", 0.4843, 0.8391, 0.9335], ["O", 0.6632, 0.3554, 0.9628], ["O", 0.1304, 0.819, 0.9641], ["Ta", 0.3072, 0.0547, 0.8175], ["O", 0.0331, 0.7726, 0.7693], ["N", 0.1832, 0.9811, 0.9181], ["Ta", 0.8348, 0.4929, 0.9455], ["N", 0.897, 0.0882, 0.7616], ["Al", 0.0612, 0.8964, 0.6554], ["O", 0.7073, 0.3213, 0.8145], ["O", 0.7868, 0.1749, 0.7152], ["O", 0.4752, 0.4292, 0.7184], ["N", 0.6752, 0.8482, 0.6261], ["O", 0.5279, 0.3543, 0.8641], ["O", 0.4743, 0.8121, 0.8578], ["N", 0.3362, 0.3071, 0.9123], ["O", 0.7, 0.2191, 0.8647], ["O", 0.3569, 0.8431, 0.6657], ["N", 0.096, 0.5204, 0.6764], ["O", 0.9966, 0.983, 0.6267], ["O", 0.7679, 0.542, 0.7719], ["Al", 0.8023, 0.2453, 0.834], ["O", 0.6719, 0.9885, 0.6657], ["N", 0.2759, 0.8473, 0.8184], ["O", 0.3631, 0.1579, 0.6257], ["O", 0.3867, 0.0457, 0.7806], ["Ta", 0.0183, 0.8303, 0.9368], ["O", 0.125, 0.9737, 0.8101], ["N", 0.3325, 0.4975, 0.864], ["O", 0.0365, 0.4318, 0.8911], ["O", 0.5119, 0.4951, 0.9604], ["Ta", 0.6612, 0.6591, 0.9349], ["O", 0.9152, 0.353, 0.7761], ["O", 0.4989, 0.5474, 0.6217], ["O", 0.6694, 0.9774, 0.9216], ["Al", 0.3397, 0.5192, 0.636], ["O", 0.223, 0.0049, 0.6731], ["O", 0.6692, 0.8154, 0.9611], ["N", 0.0952, 0.3368, 0.7218], ["O", 0.9725, 0.9568, 0.961], ["Al", 0.7664, 0.3805, 0.7795], ["O", 0.5191, 0.0054, 0.6213], ["O", 0.8625, 0.1455, 0.6205], ["Ta", 0.1353, 0.3486, 0.6844], ["O", 0.9039, 0.8974, 0.6725], ["Ta", 0.0745, 0.7561, 0.8064], ["Al", 0.4156, 0.494, 0.7458], ["Al", 0.779, 0.6252, 0.8499], ["Al", 0.5192, 0.1512, 0.6353], ["O", 0.9334, 0.7257, 0.832], ["O", 0.789, 0.4496, 0.6739], ["O", 0.994, 0.1178, 0.9129], ["Al", 0.5675, 0.3547, 0.827], ["Ta", 0.3129, 0.8388, 0.8569], ["N", 0.8218, 0.6562, 0.9605], ["Ta", 0.5031, 0.0716, 0.751], ["Ta", 0.5001, 0.6708, 0.8733], ["O", 0.5136, 0.2025, 0.915], ["O", 0.0499, 0.5516, 0.6219], ["O", 0.3365, 0.4967, 0.6727], ["O", 0.4895, 0.5125, 0.7794], ["O", 0.3818, 0.8934, 0.9108], ["O", 0.1422, 0.8269, 0.6268], ["N", 0.8639, 0.1446, 0.9633], ["Al", 0.0626, 0.4262, 0.8014], ["Al", 0.6767, 0.4536, 0.6486], ["O", 0.3685, 0.7069, 0.9609], ["N", 0.486, 0.9503, 0.7158], ["Ta", 0.8546, 0.0224, 0.6471], ["Al", 0.4795, 0.3366, 0.9386], ["Al", 0.5115, 0.8658, 0.6426], ["O", 0.9912, 0.363, 0.8354], ["O", 0.6515, 0.2511, 0.7564], ["Al", 0.4901, 0.4919, 0.6842], ["O", 0.4182, 0.643, 0.7365], ["N", 0.3456, 0.6877, 0.6267], ["Al", 0.1442, 0.4787, 0.8628], ["O", 0.2968, 0.3043, 0.7545], ["O", 0.3807, 0.1111, 0.7234], ["Ta", 0.9232, 0.2458, 0.7428], ["O", 0.8059, 0.3738, 0.9143], ["O", 0.2554, 0.2439, 0.6898], ["N", 0.5179, 0.6908, 0.9136], ["N", 0.3924, 0.2603, 0.8131], ["Al", 0.3254, 0.3511, 0.7911], ["O", 0.3726, 0.1743, 0.9594], ["O", 0.6396, 0.4867, 0.9179], ["O", 0.9792, 0.1834, 0.6704], ["Ta", 0.7442, 0.973, 0.7856], ["Al", 0.9029, 0.6541, 0.7473], ["Ta", 0.8431, 0.0151, 0.9384], ["Al", 0.6653, 0.6107, 0.7895], ["Al", 0.6671, 0.0118, 0.7016], ["O", 0.1985, 0.3625, 0.6255], ["Al", 0.9881, 0.5585, 0.8873], ["O", 0.2011, 0.4002, 0.7969], ["O", 0.4853, 0.1368, 0.6705], ["O", 0.946, 0.535, 0.7306], ["Ta", 0.178, 0.6837, 0.6469], ["Ta", 0.171, 0.1412, 0.903], ["O", 0.8146, 0.5133, 0.871], ["Al", 0.6582, 0.683, 0.6379], ["O", 0.7243, 0.7905, 0.7889], ["O", 0.0657, 0.5853, 0.802], ["O", 0.9721, 0.4857, 0.9652], ["O", 0.9737, 0.6521, 0.9173], ["Al", 0.3455, 0.1887, 0.6636], ["O", 0.2044, 0.1841, 0.8654], ["O", 0.6695, 0.6821, 0.8649], ["N", 0.6475, 0.6444, 0.6742], ["Al", 0.5224, 0.8187, 0.735], ["O", 0.8522, 0.7121, 0.719], ["Ta", 0.9555, 0.5589, 0.6917]]}, "definitions": "The barrier for holes is the channel's valence edge less the insulator's, and that for electrons is the insulator's conduction edge less the channel's. By our own rule, the glass's valence edge passes over one filled level for every 20 anions, which in oxides usually puts it 0.2 to 0.7 eV under the highest, and with nitrogen can put it further. Its conduction edge passes over up to as many empty levels that are spread over fewer than ten atoms.", "run_times": ["r²SCAN and HSE06 on the channel's crystal (4 atoms): 11 s on 16 vCPUs (Intel Xeon).", "melt, quench and vibrations of the glass with PET-MAD, 6 runs (109 atoms): 1,528 to 2,719 s each on 4 vCPUs (AMD EPYC).", "r²SCAN relaxation of the glass in the DFT code, 6 runs (109 atoms): 95 to 395 s each on 16 vCPUs (AMD EPYC).", "levels of the glass in the DFT code, once with HSE06 and twice with dielectric-dependent PBE0, 6 runs (109 atoms): 181 to 647 s each on 16 vCPUs (AMD EPYC, Intel Xeon).", "melt and quench of the insulator on the channel with PET-MAD, 10 runs (299 atoms): 1,351 to 4,237 s each on 16 vCPUs (AMD EPYC).", "r²SCAN relaxation of the stack in the DFT code, 10 runs (389 atoms): 424 to 868 s each on 16 vCPUs (AMD EPYC, Intel Xeon)."]}